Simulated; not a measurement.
{"formula": "AgAuO2", "space_group": "P2_1/c", "property": "Seebeck coefficient against doping and temperature", "of": {"carriers": "holes"}, "method": {"name": "Boltzmann equation at a constant relaxation time, on r²SCAN's bands with spin–orbit coupling", "program": "Our DFT code and BoltzTraP2 26.3.1", "known_error": "In our tests on 18 doped crystals with gaps under 1 eV in r²SCAN, it missed 76 measured coefficients by 24 μV/K in the median, and nine in ten by under 100."}, "notes": ["BoltzTraP2 interpolated the bands from 536 k-points that symmetry leaves distinct, and misses further points near the edges by about 1 meV.", "Each mass is that of one parabolic band with as many holes and the same conductivity or Seebeck coefficient. Those are of the holes alone, and count the undoped crystal's own among them.", "The values without an axis are for grains of all orientations side by side. In so low a symmetry the axes are the conductivity's principal ones, which are found anew at each doping and temperature.", "While one sign of carrier conducts, the coefficient depends on how the relaxation time changes with energy, and not on its length. The second set of values has scattering in proportion to the density of states, which in doped crystals missed measurements by more, nearly always falling short, and sometimes had the wrong sign.", "Doping only moves the Fermi level in the static crystal's bands, which is crude at 10²¹ per cm³. Phonon drag and polarons are left out, and whether the crystal can be so doped or so heated isn't calculated.", "The remaining notes are on the crystal's structure and ground state.", "r²SCAN puts Cu's and Ag's filled d levels too high, so such a compound's gap is typically 0.8 to 1.5 eV too narrow, and can close."], "caution": "Some of these results are doubtful; see the notes after them.", "structure": {"cell": {"a": 5.663, "b": 3.852, "c": 5.478, "beta": 104.6}, "sites": [["Ag", "2a", 0, 0, 0], ["Au", "2d", 0.5, 0, 0.5], ["O", "4e", 0.3021, 0.2062, 0.7202]], "relaxed_in": "r²SCAN", "starting_structure": "a calculated one from the Materials Project"}, "values": {"net_doping_per_cm3": [1e+18, 1e+19, 1e+20, 1e+21], "seebeck_coefficient_microvolt_per_K": {"300 K": [535, 339, 163, 84], "600 K": [663, 474, 287, 148], "900 K": [-20, 492, 364, 193]}, "seebeck_coefficient_with_scattering_by_density_of_states_microvolt_per_K": {"300 K": [472, 277, 102, 7], "600 K": [561, 371, 180, 41], "900 K": [-124, 367, 247, 85]}, "seebeck_coefficient_by_axis_microvolt_per_K": {"best conducting": {"300 K": [529, 333, 154, 88], "600 K": [644, 449, 260, 157], "900 K": [-266, 522, 375, 204]}, "second": {"300 K": [540, 344, 167, 66], "600 K": [674, 483, 296, 118], "900 K": [46, 502, 330, 160]}, "third": {"300 K": [549, 354, 185, 114], "600 K": [689, 530, 342, 186], "900 K": [322, 408, 409, 224]}}, "conductivity_over_relaxation_time_1e18_per_ohm_m_s": {"300 K": [0.024, 0.24, 2.3, 19], "600 K": [0.021, 0.21, 2.0, 17], "900 K": [0.08, 0.19, 1.7, 15]}, "conductivity_over_relaxation_time_by_axis_1e18_per_ohm_m_s": {"best conducting": {"300 K": [0.036, 0.36, 3.4, 24], "600 K": [0.028, 0.28, 2.6, 22], "900 K": [0.1, 0.24, 2.2, 21]}, "second": {"300 K": [0.028, 0.28, 2.8, 22], "600 K": [0.026, 0.26, 2.5, 19], "900 K": [0.077, 0.21, 1.9, 15]}, "third": {"300 K": [0.0076, 0.076, 0.76, 9.9], "600 K": [0.0089, 0.087, 0.89, 10], "900 K": [0.059, 0.11, 0.95, 9.8]}}, "undoped_seebeck_coefficient_microvolt_per_K": {"600 K": -237, "900 K": -192}, "undoped_seebeck_coefficient_with_scattering_by_density_of_states_microvolt_per_K": {"600 K": -214, "900 K": -263}, "undoped_seebeck_coefficient_by_axis_microvolt_per_K": {"best conducting": {"600 K": -608, "900 K": -432}, "second": {"600 K": -116, "900 K": -65}, "third": {"600 K": 379, "900 K": 175}}, "undoped_conductivity_over_relaxation_time_1e18_per_ohm_m_s": {"600 K": 0.003, "900 K": 0.084}, "undoped_conductivity_over_relaxation_time_by_axis_1e18_per_ohm_m_s": {"best conducting": {"600 K": 0.0042, "900 K": 0.12}, "second": {"600 K": 0.0026, "900 K": 0.078}, "third": {"600 K": 0.002, "900 K": 0.052}}, "undoped_carriers_of_each_sign_per_cm3": {"600 K": 5.2e+16, "900 K": 1.6e+18}, "fermi_level_below_the_valence_band_top_eV": {"300 K": [-0.09, -0.03, 0.04, 0.19], "600 K": [-0.26, -0.14, -0.01, 0.16], "900 K": [-0.4, -0.28, -0.1, 0.11]}, "conductivity_mass_in_electron_masses": {"300 K": [1.2, 1.2, 1.2, 1.5], "600 K": [1.4, 1.4, 1.4, 1.6], "900 K": [1.6, 1.6, 1.7, 1.8]}, "seebeck_mass_in_electron_masses": {"300 K": [1.4, 1.4, 1.5, 2.9], "600 K": [2.0, 2.0, 2.1, 3.0], "900 K": [2.6, 2.6, 2.6, 3.0]}, "highest_power_factor_over_relaxation_time_1e10_W_per_m_K2_s": {"300 K": 13, "600 K": 38, "900 K": 57}, "doping_at_that_power_factor_per_cm3": {"300 K": 1e+21, "600 K": 1e+21, "900 K": 1e+21}, "seebeck_coefficient_at_that_power_factor_microvolt_per_K": {"300 K": 84, "600 K": 148, "900 K": 193}, "with_a_coefficient_of_at_least_100_microvolt_per_K": {"highest_power_factor_over_relaxation_time_1e10_W_per_m_K2_s": {"300 K": 8.9}, "doping_at_that_power_factor_per_cm3": {"300 K": 4e+20}, "seebeck_coefficient_at_that_power_factor_microvolt_per_K": {"300 K": 101}}, "gap_of_these_bands_eV": 0.83}, "ground_state": {"method": "r²SCAN", "program": "our DFT code", "energy_above_hull_meV_per_atom": 0, "magnetic_order": "none"}, "notes_on_the_results": {"notes": ["The undoped crystal's own electrons and holes change the coefficient by 10 μV/K or more up to 10¹⁹ per cm³ at 900 K, and the second set's often at heavier doping and lower temperature too. Those values, of which some even have their sign reversed, hang on the gap, and on giving electrons and holes the same relaxation time. r²SCAN usually makes a gap too narrow. HSE06 gives these bands a gap of 1.85 eV.", "The bands have a gap of 0.83 eV, against a gap of 0.80 eV without spin–orbit coupling.", "Within 0.3 eV of their top, the valence bands have maxima at Γ (one valley), at the zone-boundary point k = (0.5, 0.5, −0.5) (one valley, 0.14 eV lower) and at the zone-boundary point k = (0.5, 0.5, −0.5) (one valley, 0.15 eV lower). Here k is in the reciprocal axes of the conventional cell. Valleys with a barrier of under 15 meV between them count as one.", "The undoped values hang on the gap, and the coefficient above all on the assumption that electrons and holes have the same relaxation time. At 600 K they hold only for a perfect crystal, since a real one's defects can outnumber so few carriers. At 300 K the gap is too wide for the sums to give them.", "The highest power factor is sought among the dopings of 10¹⁷ to 10²¹ per cm³ that give the coefficient the carriers' own sign, and leave the Fermi level within 0.5 eV of the gap. At 300, 600 and 900 K it is still rising at one of those limits. At 300 K its coefficient is under 100 μV/K in size, so the carriers' own conduction of heat would leave a poor thermoelectric.", "The remaining notes are on the crystal's structure and ground state.", "Only estimates put some other structures of this formula higher, so one may still be lower. They rest partly on a stored DFT result in VASP's r²SCAN, shifted by a fit to the scale of our DFT code's r²SCAN, and partly on a structure that a learned potential relaxed, and DFT didn't."]}, "run_times": {"this_property": ["Our DFT code, r²SCAN+SOC single point with band energies, 3 runs (8 atoms, 150 k-points): from 13 s (bands at 100 k-points) to 24 s (bands at 227 k-points) on 16 vCPUs (AMD EPYC), summing to 61 s.", "BoltzTraP2, band interpolation and Boltzmann transport (8 atoms, 6 bands, 536 irreducible k-points): 8 s on 4 vCPUs (AMD EPYC).", "BoltzTraP2, band interpolation and search for valleys (8 atoms, 6 bands, 536 irreducible k-points): 5 s on 4 vCPUs (AMD EPYC).", "Together these used 17 vCPU-minutes."]}}